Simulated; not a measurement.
{"formula": "SrLa4Te5", "space_group": "C2/m", "property": "optical response and colour of a metal", "method": {"name": "r²SCAN+rVV10", "program": "dft", "known_error": "In our tests on 21 metals, its reflectance near 633 nm missed the measured one by 4 percentage points in the median, but by 19 to 28 in copper, TiN and AuAl₂, and in an earlier test by 38 in VN."}, "notes": ["The spectrum is that of independent particles, without local fields or spin–orbit coupling. The free electrons' damping isn't calculated, but taken as 0.1 eV. The transitions between bands are smeared by 0.1 eV, and their lifetimes, which would smooth peaks and dips, are left out.", "A reflectance is a flat surface's at normal incidence, and the colour is that of its mirror reflection in daylight. They and ε are means over polarisations. The film is free-standing and has that mean ε, and the sunlight is AM1.5G. The sphere is far smaller than the wavelength, and a value for a range is a mean over photon energy. The dip is the lowest clear local minimum from 390 to 750 nm, and its place is only rough.", "r²SCAN+rVV10 misplaces the f levels of La, so the transitions from or to them are unreliable.", "The lowest plasmon is taken as the first energy at which ε₁ rises through zero with an ε₂ under 2, or under 5 if that zero is sharp. The strongest peak of energy loss can lie far higher. Over 8 eV ε₁ often grazes zero, so the plasmon can be many eV wide, and another zero could have counted. Its energy hasn't been tested against measurement."], "values": {"unscreened_plasma_energy_of_free_electrons_eV": 3.25, "least_unscreened_plasma_energy_over_polarisations_eV": 2.46, "polarisation_of_plasmon_and_onset": "in the direction in which the crystal conducts best", "lowest_plasmon_eV": 10.27, "interband_onset_eV": null, "reflectance_percent": {"450 nm": 16, "550 nm": 14, "633 nm": 22, "650 nm": 23}, "permittivity_at_633_nm": {"ε1": 0.92, "ε2": 3.8}, "dip_in_reflectance": {"wavelength_nm": 500, "reflectance_percent": 11}, "interband_ε2": {"0.5 eV": 61, "0.75 eV": 13, "1 eV": 4.8, "1.25 eV": 3.1, "1.5 eV": 2.5, "2 eV": 3.5, "3 eV": 2.2, "5 eV": 9.5}, "colour_CIELAB": {"L*": 46, "a*": 14, "b*": 2, "C*": 14}, "sunlight_absorbed_by_an_opaque_piece_percent": 58, "daylight_through_a_10_nm_film_percent": 75, "width_of_hyperbolic_range_eV": 0.0, "absorption_of_a_small_sphere_in_water_um2_per_um3": {"400 to 700 nm": 15, "700 to 1350 nm": 24}, "mean_interband_ε2_from_800_to_2500_nm": 12}, "structure": {"cell": {"a": 15.25, "b": 4.578, "c": 11.275, "beta": 119.58}, "sites": [["Sr", "2a", 0, 0, 0], ["La", "4i", 0.1974, 0, 0.791], ["La", "4i", 0.4022, 0, 0.5968], ["Te", "2c", 0, 0, 0.5], ["Te", "4i", 0.1977, 0, 0.3012], ["Te", "4i", 0.3963, 0, 0.098]], "relaxed_in": "r²SCAN+rVV10", "starting_structure": "a guess, made by putting other elements into a known structure and scaling its cell"}, "ground_state": {"method": "r²SCAN+rVV10", "program": "dft", "energy_above_hull_meV_per_atom": 18, "magnetic_order": "none"}, "notes_on_the_results": {"notes": ["The free electrons' plasma energy is 3.25 eV (3.9 along b, 3.2 at 6° from a and 2.5 nearly perpendicular to the ab plane). The plasmon is given for light polarised in the direction in which the crystal conducts best. That polarisation's ε₁ first rises through zero at 1.62 eV, but with an ε₂ of 3.0 that is too damped to count as a plasmon. With such a loss a zero counts only if its width is under a fifth of its energy, and this one's width is 0.51 eV. The lowest zero that is sharp, or has little loss, is the plasmon at 10.27 eV.", "Up to 8 eV, the mean ε₂ of the transitions between bands has local peaks of 3.8 at 1.9 eV and 9.5 at 5.0 eV. For light polarised in the direction in which the crystal conducts best, the ε₂ of the transitions between bands is already over 1 at 0.3 eV, the lowest energy that is looked at, so no onset is given. A clear window, in which it stays under 1 just above the plasmon, is looked for only where the plasmon lies under 5 eV.", "At 633 nm, depending on the polarisation, the reflectance runs from 21 to 24%, a contrast of 3 points.", "Between 0.5 and 5 eV, a small sphere of it in water absorbs with its most prominent peak at 1.44 eV, where its cross-section for each volume is 51 μm² per μm³ and ε is −3.1 + 2.6i for the polarisation that absorbs most. The sphere's plasmon needs ε₁ near −3.5 and a small ε₂.", "From 0.3 eV, the lowest energy that is looked at, to 0.49 eV, ε₁ is negative for one polarisation and positive for another, and that is the widest of several such stretches. But to count as hyperbolic it has to be larger in size than ε₂ in both, and no such range is 0.05 eV wide. Within that stretch it comes nearest at 0.36 eV, where ε is −139 + 78i along b and 48 + 59i nearly perpendicular to the ab plane."]}, "run_times": {"this_property": ["r²SCAN+rVV10 single point with independent-particle optics (10 atoms, 200 k-points, 100-point k-mesh for the optics, 213 bands, k·p interpolation between the k-points): 74 s on 16 vCPUs (Intel Xeon)."]}}